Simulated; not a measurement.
{"formula": "LiPr2(CN2)2F3", "space_group": "C2/c", "property": "vacancy", "of": {"defect": "N vacancy", "site": ["N", "8f", 0.1364, 0.2997, 0.0362], "charge": 0}, "method": {"name": "r²SCAN supercell, relaxed in a fixed cell", "program": "our DFT code", "known_error": "In 25 pure metals the vacancy's energy was 0.3 eV from the measured one on average and up to 1.1 eV off, and five vacancies other than O's in compounds with a gap were 0.2 to 1.1 eV too low; no alloy or metallic compound was checked, and of magnetic compounds only two oxides, whose O vacancies were 0.3 and 0.9 eV too high."}, "notes": ["It is in a supercell of 96 atoms that repeats every 10.8 Å.", "The 4f electrons of Pr are held in the core, so a vacancy's electrons or holes can't change their number here. If they do in the real crystal, the vacancy takes less energy.", "In the compound the chemical potential of N is at most its element's, and wherever it is lower, the vacancy costs less by as much.", "Only the neutral defect was calculated, though in a crystal with a gap a charged one may cost less.", "An element's sites are numbered in the order in which the structure lists them.", "The remaining notes are on the crystal's structure and ground state.", "Pr is calculated as trivalent, with its 4f electrons held in the core, so their moment and levels are left out. Its PAW file is pslibrary's, regenerated with an added f projector that was set by agreement with VASP.", "Pr's filled 4f level can really lie above the anions' bands, and narrow the gap greatly.", "The gap in r²SCAN is usually too narrow, unless a real 4f level lies inside it."], "values": {"formation_energy_with_its_atom_put_in_its_element_eV": 3.33, "the_same_with_no_atom_moved_eV": 4.04, "element_as": "N₂ molecules", "change_of_net_moment_without_4f_moments_muB": 1.0}, "structure": {"cell": {"a": 11.631, "b": 6.591, "c": 8.531, "beta": 115.26}, "sites": [["Li", "4e", 0, 0.0947, 0.25], ["Pr", "8f", 0.2133, 0.4953, 0.3322], ["C", "8f", 0.0241, 0.2504, 0.9528], ["N", "8f", 0.086, 0.2017, 0.6331], ["N", "8f", 0.1364, 0.2997, 0.0362], ["F", "4e", 0, 0.3929, 0.25], ["F", "8f", 0.1862, 0.1227, 0.3654]], "relaxed_in": "r²SCAN", "starting_structure": "a calculated one from the Materials Project"}, "ground_state": {"method": "r²SCAN", "program": "our DFT code", "energy_above_hull_meV_per_atom": 0, "magnetic_order_without_4f_moments": "none"}, "notes_on_the_results": {"notes": ["Of the sites that DFT relaxed, the cheapest is N2.", "Relaxing moves the nearest atom, C, by under 0.01 Å. That counts only the distance from the site, and the whole move is up to 0.50 Å. The only distance that shortens by 0.4 Å or more, to under 3.6 Å, is C–Pr, from 3.28 to 2.73 Å.", "The crystal's gap in r²SCAN is 4.14 eV, and the vacancy leaves 1.0 electrons in it, about 3.1 eV above the valence band. Its empty levels lie down to about 0.2 eV under the conduction band.", "A learned potential (PET-OMat) gave DFT its first guesses, and found no other low minimum by pushing the atoms around this vacancy. From the undistorted crystal, DFT reached the same energy. Also relaxed: N1, 0.11 eV higher (its largest move is N's 0.84 Å, its shortest new contact is Li–N at 2.36 Å and its highest filled level lies about 3.3 eV above the valence band)."]}, "run_times": {"this_property": ["The learned potential PET-OMat, relaxations of a supercell with a vacancy (95 atoms, 2 defect positions): 2.0 min on 16 vCPUs (AMD EPYC).", "Our DFT code, r²SCAN relaxation in a fixed cell, 9 runs (9 k-points): from 41 s (95 atoms, 8 steps) to 1.8 min (95 atoms, spin-polarised, 9 steps) on 16 vCPUs (AMD EPYC), summing to 12 min.", "Our DFT code, r²SCAN single point, 12 runs (95 atoms, spin-polarised): from 38 s (9 k-points) to 68 s (12 k-points) on 16 vCPUs, summing to 10 min.", "Our DFT code, r²SCAN single point, 2 runs (24 atoms): 12 s (36 k-points) and 14 s (48 k-points) on 4 vCPUs (Intel Xeon).", "Together these used 6.3 vCPU-hours.", "Its runs, timed or not, include those on the perfect crystal, but not any shared ones behind its element's energy."]}}